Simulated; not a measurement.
{"film": "amorphous Ga–Zn oxide (Ga:Zn = 1:1)", "defect": "one Cl in place of an O", "series": "Cl atoms in place of O in amorphous Ga–Zn oxide (Ga:Zn = 1:1), from site to site", "method": "Plane-wave PAW DFT in our DFT code, at the one k-point (¼, ¼, ¼) and at the film's own fixed lattice. r²SCAN found the structures, with the middle of a smooth cutoff at 330 eV in the searches and then at 540 eV. HSE06, DD-PBE0 and HISS are single points at those structures, at 510 eV. DD-PBE0 has 1/ε∞ = 0.306 of exact exchange, by the film's calculated ε∞, and HISS is a double range-separated hybrid. An even number of electrons was relaxed without spin, and then tested for a lower magnetic state in r²SCAN, but not in the hybrids. \"HSE06, relaxed\" is no single point, but has each structure converged again in HSE06. At each charge DFT relaxed starting structures about the site. Where a first round of those gave a form of the wanted sort, with an even number of electrons, a learned potential proposed more. The lowest form of that sort was taken, which needn't be the lowest in the cell. Where hops were searched, it then settled, step by step, into any lower minimum that it reaches with its charge kept, either over less than 0.2 eV or, if that minimum is no hop away, by a way no higher than its lowest hop. The film wasn't annealed about it. At +1 it's the ion Cl⁻ at the chosen O's site, or within 2.5 Å of it. At −1, r²SCAN searched for a form that traps two further electrons on metals, of which one lies within 4.2 Å of that site or of the ion. Where there is none, or the level (+1/−1) lies over the conduction edge, it's a shallow donor as far as this search shows, and any such trap is at most metastable. Its starts had the ion at or beside its site, so that form and level are for an ion that has had no time to diffuse away. Parting into a neutral vacancy and a distant ion is often lower, and is estimated apart, where both were calculated. That adds the vacancy's formation energy to that of the added ion that is its cell's lowest in r²SCAN, with no interaction or barrier. Charge 0 wasn't searched, since all three traps of one electron that we tested gave it to the band in a larger cell. A formation energy has the Fermi level at the same method's conduction edge, counts Cl from ½Cl₂ and O from ½O₂ at rest, and has Kumagai and Oba's correction for a charge's images. A level (q/q′) is the Fermi level at which those charges' lowest forms tie. Unless they say otherwise, levels are counted from the same method's conduction edge in the perfect cell, with its atoms at rest, so a positive one is in the band. The valence edge is that cell's highest filled level, and a level under it means that the holes would rather be in the band. Two charges' forms may lie at different places, and what is calculated from both then includes the energy of that move. The edges are from a 2×2×2 mesh through Γ. Electrons that spread over more than a quarter of the atoms are the band's, and give no value. Atoms' charges and spins, lengths and harmonic wavenumbers are r²SCAN's, the last with all but the defect's own atoms held. A free energy adds the ideal gases, those atoms' modes and an O₂'s spin states, less the chosen O's three modes for each O of the film that those atoms include or replace, and no other change in the film's vibrations or edges. To see whether the glass itself had relaxed, each of r²SCAN's forms was undone and relaxed, which can miss a gain. A form one hop away wasn't, and may include one. It's the end of a hop that was recorded, and others may end lower. In, Ga and Zn count as bonded to O, F or N within 2.65, 2.35 and 2.5 Å, and to Cl within 0.35 more. Two anions are bonded within 2.1 Å, or 2.3 with Cl. A metal's count of O leaves out an added O₂. Its bond to O is broken or made if it passes that length by 0.15 Å on both sides. Coordinates are in Å from the middle of the defect's anions, or from the O that has most of a lone hole, as are a form's distances to the chosen site and to other forms. The film's change leaves out any atom that is added or taken out, with its bonds.", "film's_making": "The film is modelled by 8 cubic, periodic and stoichiometric cells of 162 atoms, with no surface and no hydrogen of their own. A learned potential cooled each from a melt, at 10 K/ps from 1,900 to 700 K, at no pressure. r²SCAN relaxed the cells to zero pressure, though a cube keeps a shear stress of about 1 GPa, and aged them: it put a vacancy (neutral, and +2) or a proton at each O, or a hydride beside each metal atom, relaxed, undid that and relaxed again, and kept any form that was over 0.04 eV lower with no O–O or metal–metal bond. A wider search can still find lower ones. A sputtered or ALD film isn't made so, and its structure may differ.", "known_errors": "At 30 sites of ten such defects in three compositions, r²SCAN's search was repeated with up to twice the starts and other random shakes. Of their 55 forms, 51 kept their energy within 0.05 eV. The other four differed by 0.3 to 0.5 eV (20 to 35% of r²SCAN's mean gap), two each way, so a search can miss a lower form. The two that fell were among the five traps beside F or Cl, so the level (+1/−1) may well be too high, there by 0.15 eV. In cells four times as large, relaxed again in r²SCAN at the lower cutoff and with no new search, 55 formation energies moved by 0.13 eV, and 39 levels by 0.12 (root mean squares; both about 9% of that gap). Those of charged added O, of two holes and of two trapped electrons moved by up to 0.5. At the same structures, 16 r²SCAN levels differed in VASP by 0.04 eV, and 47 formation energies by 0.08 (root mean squares; 3 and 6% of that gap). At 15 sites this defect's formation energy at +1 was higher there, by 0.13 eV (9%) on average, for a reason that we haven't traced. From each method's conduction edge, 27 two-electron levels of added O, and of N, F or Cl in an O's place, lay on average 0.60 eV higher in r²SCAN than in the RPA with G₀W₀'s edge, and 0.42 higher in HSE06 (20 and 14% of G₀W₀'s gap). DD-PBE0's and HISS's differed from the RPA's by 2 and 4% of it (root mean squares).", "lab_check": "No energy or level of this defect in an amorphous film was compared with a measurement, so those and their trends with composition are unchecked. In crystals, the enthalpies of making ZnCl₂, GaCl₃ and InCl₃ from their metals' oxides and Cl₂, with O₂ given off, were compared with measured ones, at 298 K and with r²SCAN's harmonic modes. HSE06's were 0.06 eV off for each Cl (a root mean square; 25% of these small enthalpies), within our bar of 0.2 eV, r²SCAN's 28%, DD-PBE0's 24% and HISS's 9%. HSE06's changes between metals were off by 12% of the measured changes, within our bar of 50%. None has dispersion, which would lower these open crystals, so errors may cancel there. HSE06's gap of amorphous InGaZnO₄ is 21% under measured ones, and DD-PBE0's and HISS's are 8 to 9% over.", "cell": {"atoms": "Ga36 Zn36 O90", "side_Å": 12.66, "film's_density_g/cm³": 5.17}, "site": "cell 6, site 89 (Ga2Zn), an O that was chosen at random, apart from its cell's others", "that_O_in_the_perfect_film": {"its_metals_(and_how_many_O_each_has)": "Ga at 1.83 Å (4 O), Ga at 1.88 Å (4 O), Zn at 1.99 Å (4 O)", "Bader_charge_e": -1.32, "electron's_potential_energy_over_the_mean_at_O_eV": -0.41, "atoms_within_3.5_Å_of_it_xyz": "O 0.00 0.00 0.00; Ga 0.05 0.97 1.56; Ga 0.47 -1.82 0.02; Zn -0.07 0.88 -1.78; Zn -2.50 -1.53 0.11; O 2.92 -0.43 0.05; O -1.05 -2.77 0.11; O 1.73 1.83 1.70; O 1.44 -2.26 -1.48; O 1.87 0.68 -2.34; O 0.02 -0.10 3.12; O -1.18 2.25 1.82; O 1.38 -2.27 1.65; O -2.45 -0.57 1.89; Ga 2.64 -0.89 -1.72; O -1.63 2.09 -1.99; O -2.78 -0.67 -1.72; O -0.42 -0.18 -3.34; Ga 3.12 1.35 0.55"}, "cell's_gap_eV": {"r²SCAN": 1.76, "HSE06": 2.97, "DD-PBE0": 4.23, "HISS": 3.91, "HSE06, relaxed": 2.98}, "calculated_static_permittivity_in_the_correction": 10.8, "charges": [{"charge": "+1", "starting_structures": "35", "it_is": "a chloride ion", "its_anions": [{"atom": "Cl", "its_metals_(and_how_many_O_each_has)": "Zn at 2.27 Å (3 O), Zn at 2.80 Å (4 O)", "Bader_charge_e": -0.68}], "from_the_chosen_site_Å": 0.23, "film's_change": {"furthest_move": "Zn by 1.98 Å", "move_over_0.5_Å": "3 Zn, 4 Ga and 5 O", "bonds_broken": "4 Ga–O and 7 Zn–O", "bonds_made": "5 Ga–O and 5 Zn–O"}, "atoms_within_3.5_Å_xyz": "Cl 0.00 0.00 0.00; Zn 0.06 0.92 -2.07; Ga -1.71 0.69 2.07; Zn -2.26 -1.62 -0.32; Ga 0.68 -2.88 -0.12; O -2.57 -0.81 1.47; O -1.24 2.38 1.60; O 1.41 -2.35 1.56; O 2.00 0.55 -2.39; O -0.47 -0.24 3.16; O -1.10 -3.02 -0.15; O 3.27 -0.48 -0.04; O 1.95 2.38 1.39; Ga 2.72 -1.02 -1.74; O 1.65 -2.52 -1.59; O -1.53 2.06 -2.28; O -2.71 -0.76 -2.00; Ga 3.13 1.39 0.46", "its_own_atoms'_wavenumbers_cm⁻¹": [267, 153, 138], "formation_energy_eV": {"r²SCAN": 2.06, "HSE06": 2.55, "DD-PBE0": 3.04, "HISS": 2.97, "HSE06, relaxed": 2.55}, "of_which_the_images'_correction_in_r²SCAN_eV": 0.09, "to_add_for_a_free_energy_eV": {"against": "1 bar of Cl₂ and 0.2 bar of O₂"}}, {"charge": "−1", "starting_structures": "51, of which 30 shared their charge with a band, or had no bond to hold it", "it_is": "a chloride ion, with two electrons trapped near it", "its_anions": [{"atom": "Cl", "its_metals_(and_how_many_O_each_has)": "Zn at 2.37 Å (3 O), Ga at 2.62 Å (2 O), Ga at 2.67 Å (4 O), Zn at 2.84 Å (4 O)", "Bader_charge_e": -0.69}], "trapped_electrons": {"of_the_highest_filled_level": "Ga with 2 O has 28% (and gains 1.01 e), Zn with 4 O has 8% (and gains 0.11 e), Zn with 3 O has 8% (and gains 0.13 e)", "closest_of_those_metals": "Ga–Zn at 2.65 Å, against 3.34 in the perfect film"}, "from_the_chosen_site_Å": 0.21, "film's_change": {"furthest_move": "Ga by 1.96 Å", "move_over_0.5_Å": "2 Ga, 1 Zn and 1 O", "bonds_broken": "1 Ga–O and 3 Zn–O", "bonds_made": "1 Ga–O and 1 Zn–O"}, "atoms_within_3.5_Å_xyz": "Cl 0.00 0.00 0.00; Zn 0.17 1.25 -2.01; Ga 0.56 2.55 0.27; Ga 0.66 -2.59 -0.03; Zn -1.42 0.89 2.29; Zn -2.46 -1.51 -0.07; O -2.41 -0.70 1.72; O -1.12 -2.83 -0.07; O -0.83 2.63 1.51; O 1.54 -2.25 1.63; O 3.18 -0.34 -0.01; O 1.65 -2.33 -1.54; O -0.08 -0.11 3.25; O 2.09 0.74 -2.41; O 2.05 2.16 1.48; O -2.70 -0.63 -1.85; Ga 2.74 -0.85 -1.72; O -0.22 -0.05 -3.38; O -1.58 2.19 -2.23", "its_own_atoms'_wavenumbers_cm⁻¹": [238, 180, 145], "trapped_electrons'_Kohn–Sham_level_from_the_conduction_edge_eV": {"r²SCAN": -0.83, "HSE06": -1.57, "DD-PBE0": -2.67, "HISS": -2.13, "HSE06, relaxed": -1.56}, "formation_energy_eV": {"r²SCAN": 2.83, "HSE06": 2.79, "DD-PBE0": 2.29, "HISS": 2.63, "HSE06, relaxed": 2.76}, "of_which_the_images'_correction_in_r²SCAN_eV": 0.14, "to_add_for_a_free_energy_eV": {"against": "1 bar of Cl₂ and 0.2 bar of O₂"}}], "between_the_charges'_forms_in_r²SCAN_Å": {"+1 and −1": 0.2}, "levels_from_the_conduction_edge_eV": {"(+1/−1)": {"r²SCAN": 0.39, "HSE06": 0.12, "DD-PBE0": -0.38, "HISS": -0.17, "HSE06, relaxed": 0.1}}, "stablest_of_these_charges_at_the_conduction_edge,_before_any_hop": {"r²SCAN": "+1", "HSE06": "+1", "DD-PBE0": "−1", "HISS": "−1", "HSE06, relaxed": "+1"}, "those_methods_agree_on_it": false, "formation_energy_of_this_site's_bare_vacancy,_before_any_settling_elsewhere,_by_charge_eV": {"+2": {"r²SCAN": 5.19, "HSE06": 5.63, "DD-PBE0": 6.73, "HISS": 6.6, "HSE06, relaxed": 5.64}, "0": {"r²SCAN": 4.34, "HSE06": 4.23, "DD-PBE0": 4.33, "HISS": 4.65, "HSE06, relaxed": 4.22}}, "energy_of_filling_it_from_½Cl₂,_with_electrons_at_the_conduction_edge_eV": {"from charge 0 to +1": {"r²SCAN": -2.28, "HSE06": -1.68, "DD-PBE0": -1.29, "HISS": -1.68, "HSE06, relaxed": -1.67}, "from charge +2 to +1": {"r²SCAN": -3.13, "HSE06": -3.09, "DD-PBE0": -3.68, "HISS": -3.64, "HSE06, relaxed": -3.09}}, "if_it_parts_into_that_vacancy_and_a_distant_ion": {"added_ions_compared_in_this_cell": 1, "formation_energy_of_the_lowest_at_−1_eV": {"r²SCAN": -0.92, "HSE06": -0.82, "DD-PBE0": -1.43, "HISS": -1.35, "HSE06, relaxed": -0.84}, "its_sum_with_the_neutral_vacancy's_eV": {"r²SCAN": 3.42, "HSE06": 3.4, "DD-PBE0": 2.9, "HISS": 3.3, "HSE06, relaxed": 3.38}, "that_sum_over_the_searched_form_at_−1_eV": {"r²SCAN": 0.59, "HSE06": 0.62, "DD-PBE0": 0.62, "HISS": 0.67, "HSE06, relaxed": 0.62}, "level_(+1/−1)_with_that_sum,_from_the_conduction_edge_eV": {"r²SCAN": 0.68, "HSE06": 0.43, "DD-PBE0": -0.07, "HISS": 0.17, "HSE06, relaxed": 0.41}}, "notes": ["At charge +1, this is the form into which it settled while its hops were searched, 0.16 eV under the first search's lowest in r²SCAN. ", "At charge +1, the film doesn't go back once the defect is undone, but in r²SCAN stays 0.31 eV over where it began.", "In r²SCAN, HSE06 and relaxed HSE06 it's a shallow donor here, unless the ion can leave its site behind, and this form at −1 is at most metastable."], "note_on_the_runs": "A run of rough relaxations has up to four, with the time of all and the steps of the longest.", "run_times": ["rough r²SCAN relaxations of a search, in our DFT code, 48 runs (162 atoms): 56 to 1,906 s each on 4 vCPUs (AMD EPYC, AMD EPYC 9755, Intel Xeon).", "relaxations with a learned potential, and not DFT (162 atoms): 7 s on one shared H100.", "r²SCAN relaxation and single point, in our DFT code, 6 runs (162 atoms): 189 to 783 s each on 8 vCPUs (AMD EPYC, AMD EPYC 9755, Intel Xeon).", "single points in HSE06, DD-PBE0, HISS, with the search for lower states, in our DFT code, 4 runs (162 atoms): 37 to 62 s each on one H100.", "HSE06 relaxation and single point, in our DFT code, 4 runs (162 atoms): 20 to 21 s each on one H100.", "r²SCAN force constants by finite differences, in our DFT code, 4 runs (162 atoms): 199 to 390 s each on 8 vCPUs (AMD EPYC, AMD EPYC 9755, Intel Xeon).", "the molecule Cl₂ in each method, with its modes, in our DFT code (2 atoms): 325 s on 8 vCPUs (Intel Xeon).", "the molecule O₂ in each method, in our DFT code (2 atoms): 79 s on one H200.", "single points in r²SCAN, HSE06, DD-PBE0, HISS, with the search for lower states, in our DFT code (162 atoms): 131 s on one H100.", "single points in HSE06, with the search for lower states, in our DFT code (162 atoms): 38 s on one H100."]}